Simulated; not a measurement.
{"formula": "Y3Cu3Sb4", "space_group": "I-43d", "property": "band gap", "method": {"name": "HSE06, without phonons or spin–orbit coupling, but for the values that name the coupling", "program": "dft", "known_error": "In our tests on 80 compounds of Cu or Ag, HSE06 missed the measured gap by 0.35 eV on average, and was usually too narrow."}, "notes": ["HSE06's band edges were sought on its k-mesh, at points where the ground state's bands lie at or near their edges, and where its own levels pointed to a narrower gap. So a place that symmetry doesn't fix is usually taken from those bands, and is only rough.", "The change that spin–orbit coupling makes to the gap is from HSE06 made self-consistent with it.", "Coordinates of k are in the reciprocal axes of the conventional cell."], "values": {"band_gap_eV": 0.63, "gap_type": "indirect", "valence_top_at": "near k = (0.22, 0.03, 0)", "conduction_bottom_at": "Γ", "least_direct_gap_eV": 0.68, "least_direct_gap_at": "Γ", "band_gap_with_spin_orbit_eV": 0.5, "least_direct_gap_with_spin_orbit_eV": 0.58}, "structure": {"cell": {"a": 9.569}, "sites": [["Y", "12a", 0.375, 0, 0.25], ["Cu", "12b", 0.875, 0, 0.25], ["Sb", "16c", 0.0782, 0.0782, 0.0782]], "relaxed_in": "r²SCAN", "starting_structure": "a calculated one from the Materials Project"}, "ground_state": {"method": "r²SCAN", "program": "dft", "energy_above_hull_meV_per_atom": 8, "band_gap_eV": 0.44, "band_gap_with_spin_orbit_eV": 0.35, "magnetic_order": "none"}, "notes_on_the_results": {"notes": ["At their nearest, the two edges' k-points lie 0.15 Å⁻¹ apart."]}, "run_times": {"this_property": ["HSE06 single point with band energies, 2 runs (20 atoms, bands at 1 k-point): 35 s (2×2×2 k-mesh) and 91 s (32 k-points) on 16 vCPUs (AMD EPYC).", "HSE06+SOC single point with band energies (20 atoms, 2×2×2 k-mesh, bands at 1 k-point): 2.7 min on 32 vCPUs (AMD EPYC).", "Together these used 2.0 vCPU-hours."]}}